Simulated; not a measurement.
{"formula": "Ag2HgOCl2", "space_group": "Cmc2_1", "property": "effective masses", "method": {"name": "r²SCAN without spin–orbit coupling or phonons, as the bare bands' conductivity masses, averaged over each edge's carriers at 300 K", "program": "The DFT code and BoltzTraP2 26.3.1"}, "notes": ["A carrier's mass is the harmonic mean over directions.", "The distance to the next band is the least at one k-point, among the states within 0.1 eV of the edge.", "Coordinates of k are in the reciprocal axes of the conventional cell.", "The remaining notes are on the crystal's structure and ground state.", "r²SCAN puts Cu's and Ag's filled d levels too high, so such a compound's gap is typically 1 to 2 eV too narrow, and can close."], "caution": "Some of these results are doubtful; see the notes after them.", "values": {"electron_mass_mₑ": 0.46, "electron_masses_by_direction_mₑ": {"along c": 0.37, "along b": 0.45, "along a": 0.62}, "electron_density_of_states_mass_mₑ": 0.47, "effective_density_of_conduction_states_at_300_K_per_cm3": 8e+18, "conduction_bottom_at": "Γ", "distance_to_the_next_conduction_band_eV": 2.79, "hole_mass_mₑ": 2.2, "hole_masses_by_direction_mₑ": {"along a": 1.5, "along c": 2.6, "along b": 3.3}, "hole_density_of_states_mass_mₑ": 2.3, "effective_density_of_valence_states_at_300_K_per_cm3": 9e+19, "valence_top_at": "zone-boundary point k = (1, 0, 0)", "distance_to_the_next_valence_band_eV": 0.18}, "structure": {"cell": {"a": 11.243, "b": 7.291, "c": 6.546}, "sites": [["Ag", "8b", 0.1363, 0.0996, 0], ["Hg", "4a", 0, 0.4875, 0.3262], ["O", "4a", 0, 0.3369, 0.0675], ["Cl", "8b", 0.165, 0.219, 0.6182]], "relaxed_in": "r²SCAN", "starting_structure": "a calculated one, made by putting other elements into a structure from the Materials Project or the Crystallography Open Database and relaxing it with the learned potential PET-OMat"}, "ground_state": {"method": "r²SCAN", "program": "dft", "energy_above_hull_meV_per_atom": 34, "magnetic_order": "none"}, "notes_on_the_results": {"notes": ["The gap of these bands, 1.05 eV, is well under HSE06's with spin–orbit coupling, 2.01, so their edges may be other states than the real ones, or have other shapes."], "on_the_method": {"known_error": "These bands' gap is far from HSE06's, which our tests don't cover, and a light band's mass can then be off by a factor of two or more."}}, "run_times": {"this_property": ["r²SCAN single point with band energies, 2 runs (12 atoms, 36 k-points): 28 s (bands at 50 k-points) and 41 s (bands at 45 k-points) on 4 vCPUs (Intel Xeon).", "r²SCAN single point with band energies, 4 runs (12 atoms, 36 k-points): from 34 s to 39 s (both of those: bands at 320 k-points) on 16 vCPUs (Intel Xeon), summing to 2.4 min.", "BoltzTraP2, band interpolation and Boltzmann transport (12 atoms, 4 bands, 394 irreducible k-points): 12 s on 4 vCPUs (AMD EPYC).", "Together these used 44 vCPU-minutes."]}}